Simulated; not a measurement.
{"formula": "Nd2MgRuO6", "space_group": "P2_1/c", "property": "dielectric response", "method": {"name": "r²SCAN finite displacements for the vibrations and the Born charges, by forces and Berry phases, and HSE06 perturbation theory for the electronic permittivity, at 0 K, in its magnetic order", "program": "our DFT code", "known_error": "In our tests of this method on magnetic insulators in which HSE06 gave a value, most of them with a U, the electronic permittivity was typically 5% from the measured one (12 crystals, whose mean errors reached 10%), and the static one typically 7% (15, many measured at room temperature, whose mean errors reached 21%), but no tested crystal had 4f in the core or had a moment on a 4d or 5d metal."}, "notes": ["Perturbation theory here doesn't take r²SCAN with spin, so the electronic permittivity is HSE06's, on the same structure.", "The indices and the reflectance, at normal incidence, hold well below the gap and above the vibrations, and the polarisability is by Clausius and Mossotti's relation. A single permittivity is a mean over directions, and the single index and the reflectance follow from the mean electronic permittivity. The principal indices are listed lowest first, and the birefringence is their spread.", "Tensors have x along a and y in the plane of a and b, and a Born tensor is that of the atom at its site's listed position, with a row for each direction of the field. An element's sites are numbered in the structure's order.", "The listed frequencies are harmonic, at Γ and transverse, with each degenerate set given once. Stability away from Γ wasn't calculated.", "The remaining notes are on the crystal's structure and ground state.", "Nd is calculated as trivalent, with its 4f electrons held in the core, so their moment and levels are left out. Its PAW file is pslibrary's, regenerated with an added f projector that was set by agreement with VASP.", "r²SCAN can choose the wrong magnetic order, or give one to a crystal that really has none."], "caution": "Some of these results are doubtful; see the notes after them.", "values": {"static_permittivity": 17.1, "electronic_permittivity": 4.75, "ionic_permittivity": 12.3, "refractive_index": 2.18, "principal_refractive_indices": [2.167, 2.182, 2.191], "birefringence": 0.024, "reflectance_below_the_gap": 0.138, "electronic_polarisability_Å3_per_formula_unit": 16.0, "static_permittivity_tensor": [[17.7, 0, 0.4], [0, 16.4, 0], [0.4, 0, 17.1]], "electronic_permittivity_tensor": [[4.75, 0, -0.05], [0, 4.76, 0], [-0.05, 0, 4.75]], "born_charges_e": [{"site": "Nd", "mean": 4.17, "tensor": [[4.29, -0.34, -0.29], [-0.18, 4.25, 0.18], [0.14, 0.54, 3.98]]}, {"site": "Mg", "mean": 2.59, "tensor": [[2.51, -0.32, 0.35], [0.13, 2.65, -0.03], [-0.26, 0.18, 2.61]]}, {"site": "Ru", "mean": 3.62, "tensor": [[3.7, 0.55, 0.22], [0.43, 3.19, -0.2], [0.18, 0.15, 3.95]]}, {"site": "O1", "mean": -2.45, "tensor": [[-2.41, -0.29, -0.51], [-0.32, -1.84, 0.44], [-0.6, 0.12, -3.1]]}, {"site": "O2", "mean": -2.42, "tensor": [[-2.85, 0.63, 0.18], [0.55, -2.24, -0.27], [0.27, -0.2, -2.17]]}, {"site": "O3", "mean": -2.41, "tensor": [[-2.14, -0.39, 0.33], [-0.22, -3.09, 0.69], [0.22, 0.52, -1.98]]}], "infrared_active_frequencies_cm-1": [90, 120, 131, 166, 171, 172, 180, 186, 199, 300, 307, 310, 311, 320, 336, 342, 346, 353, 359, 374, 388, 394, 410, 417, 429, 460, 482, 534, 542, 561, 564, 579, 606], "permittivity_that_each_adds": [0.0, 0.2, 0.01, 2.31, 0.11, 1.89, 0.11, 1.23, 0.14, 0.29, 0.17, 0.03, 0.12, 0.39, 0.58, 0.0, 0.38, 0.35, 0.07, 0.86, 0.22, 0.32, 0.43, 0.76, 0.12, 0.03, 0.07, 0.02, 0.31, 0.05, 0.29, 0.43, 0.01], "other_optical_frequencies_cm-1": [99, 101, 123, 138, 140, 160, 231, 242, 260, 273, 296, 312, 327, 343, 390, 415, 433, 434, 465, 533, 542, 614, 626, 687], "highest_polar_longitudinal_frequency_cm-1": 712}, "structure": {"cell": {"a": 5.47, "b": 5.692, "c": 9.437, "beta": 124.7}, "sites": [["Nd", "4e", 0.267, 0.0626, 0.7509], ["Mg", "2a", 0, 0, 0], ["Ru", "2d", 0.5, 0, 0.5], ["O", "4e", 0.1612, 0.0222, 0.2547], ["O", "4e", 0.2488, 0.6984, 0.0451], ["O", "4e", 0.3524, 0.2057, 0.0512]], "relaxed_in": "r²SCAN", "starting_structure": "a calculated one from the Open Quantum Materials Database"}, "ground_state": {"method": "r²SCAN", "program": "our DFT code", "energy_above_hull_meV_per_atom": 0, "magnetic_order_without_4f_moments": "ferromagnetic", "kind_of_order_is_decided_in_this_method": false}, "notes_on_the_results": {"notes": ["Of the 12.3 that the ions add to the mean permittivity, 2.31 comes from the vibration at 166 cm⁻¹ (kinetic energy 38% Nd, 32% Ru and 29% O), 1.89 from that at 172 cm⁻¹ (41% Nd, 35% Ru and 20% O) and 1.23 from that at 186 cm⁻¹ (38% Nd, 37% Ru and 19% O). The lowest vibration that adds 0.1 or more is at 120 cm⁻¹ (82% Nd and 11% Ru), and adds 0.20. The polar vibrations' mean frequency, weighted by what each adds and taken over inverse squares, is 221 cm⁻¹.", "The lowest optical vibration's kinetic energy is 87% Nd, and the highest one's 100% O.", "Where the gap without exact exchange is narrow or closed, as it is here, HSE06's electronic permittivity can be far off.", "The structure's symmetry forbids piezoelectricity.", "For comparison, the crystal was relaxed again and calculated wholly in PBEsol, with a U of 3.5 eV on Ru. Its volume there is 0.9% smaller. Its gap on the k-mesh is then 1.14 eV. That gives a mean electronic permittivity of 5.49 and a static one of 17.5, with the lowest vibration at 86 cm⁻¹. That relaxation, and any run in PBEsol with phonons or Berry phases, count in this record's times, but not in its values.", "The remaining notes are on the crystal's structure and ground state.", "The magnetic order is undecided, since the lowest states are too close to rank with confidence.", "Without a U, the gap in r²SCAN of a compound with moments on an open d shell can be several times too narrow.", "The ground state leaves out spin–orbit coupling, which is strong on Ru, and can change or remove the moments, and with them the order and any gap."]}, "run_times": {"this_property": ["Our DFT code, r²SCAN finite-difference Γ-point phonons with their ground state (20 atoms, 160 k-points, spin-polarised): 37 min on 16 vCPUs (Intel Xeon).", "Our DFT code, r²SCAN single point with Berry-phase polarisation, 31 runs (20 atoms, 245 k-points, spin-polarised): 34 s to 2.4 min each on 16 vCPUs, summing to 46 min.", "Our DFT code, HSE06 single point (20 atoms, 36 k-points, spin-polarised): 5.1 min on 16 vCPUs (Intel Xeon).", "Our DFT code, HSE06 DFPT permittivity and Born charges with their ground state (20 atoms, 36 k-points, spin-polarised): 41 min on 32 vCPUs (Intel Xeon).", "Our DFT code, PBEsol+U single point, 4 runs (20 atoms, spin-polarised): from 10 s (24 k-points, light settings) to 27 s (36 k-points) on 4 vCPUs (AMD EPYC), summing to 75 s.", "Our DFT code, PBEsol+U single point (20 atoms, 168 k-points, spin-polarised): 28 s on 16 vCPUs (AMD EPYC).", "Our DFT code, PBEsol+U search for the lowest filling of the orbitals, 2 runs (20 atoms, 12 k-points, spin-polarised, light settings): 10 s to 2.4 min each on 4 vCPUs (AMD EPYC).", "Our DFT code, PBEsol+U relaxation (20 atoms, 36 k-points, spin-polarised, 10 steps): 83 s on 16 vCPUs (AMD EPYC).", "Our DFT code, PBEsol+U single point with band energies, 4 runs (20 atoms, 168 k-points, spin-polarised): from 21 s (bands at 22 k-points) to 32 s (bands at 100 k-points) on 16 vCPUs (AMD EPYC), summing to 1.8 min.", "Our DFT code, PBEsol+U DFPT Γ-point phonons, permittivity and Born charges with their ground state (20 atoms, 96 k-points, 384-point k-mesh for the field's response in a reduced basis, spin-polarised): 42 min on 16 vCPUs (Intel Xeon).", "Together these used 58 vCPU-hours."]}}